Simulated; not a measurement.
{"formula": "BP", "space_group": "F-43m", "property": "the elastic constants, and the bulk, shear and Young's moduli", "method": {"name": "small strains, starting from the crystal as relaxed in LDA", "program": "our DFT code", "run_in": "LDA", "as_run": ["Our DFT code strained the relaxed crystal, in LDA."], "in_general": "The cell is strained slightly along each independent direction, its atoms are relaxed, and the elastic constants are read from the stresses, in the ground state's own method and magnetic order. The moduli are Hill's means for a dense polycrystal at 0 K. They say how a perfect crystal gives at first, and nothing of when it yields or breaks. Our DFT code, VASP or ABINIT gives the forces and stresses, and our own scripts fit the constants to them. Outside our DFT code they also relax the atoms, and they correct VASP's stress for its cutoff."}, "notes": ["Our DFT code strained the relaxed crystal, in LDA."], "values": {"bulk_modulus_in_GPa": 176, "shear_modulus_in_GPa": 169, "Young's_modulus_in_GPa": 383}, "structure": {"cell": {"a": 4.491}, "sites": [["B", "4a", 0, 0, 0], ["P", "4c", 0.25, 0.25, 0.25]], "relaxed_in": "LDA", "starting_structure": "a measured one from the Crystallography Open Database"}, "notes_on_the_results": {"notes": ["Elastic constants in GPa (atoms relaxed under strains of about 1%): C₁₁ = 358, C₁₂ = 84.5, C₄₄ = 194.", "A polycrystal, by Hill's mean: bulk modulus 176 GPa, shear modulus 169 GPa, Young's modulus 383 GPa, Poisson's ratio 0.14."]}, "run_times": {"this_calculation": ["Our DFT code, LDA relaxation in a fixed cell for the elastic constants, 2 runs (2 atoms, 9×9×9 k-mesh, 3 steps): 3 s each on 4 vCPUs (Intel Xeon)."]}}